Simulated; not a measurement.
{"formula": "Pd7Se4", "space_group": "P2_12_12", "property": "surface energy and work function", "of": {"face": "(0 1 0)", "terminations": ["half a plane of Pd, with PdSe2 at 0.86 Å beneath it as cut", "half a plane of Pd, with Pd at 0.52 Å and PdSe at 1.45 Å beneath it as cut"]}, "method": {"name": "r²SCAN on a slab", "program": "dft"}, "notes": ["The cut leaves half of one plane on each side, and a face that ends in a whole plane can have very different values.", "The cut breaks 14.7 Pd–Se (2.43 to 2.90 Å) and 13.4 Pd–Pd (2.79 to 2.97 Å) bonds per nm², for the two new faces together.", "The slab's two sides differ, so its energy and stress are their means, and any pair of numbers is in the order of the terminations.", "The slab is bare and stoichiometric. A learned potential (PET-OMat) chose its cut and starting positions, from which r²SCAN relaxed it, with its middle held."], "caution": "Some of these results are doubtful; see the notes after them.", "structure": {"cell": {"a": 7.038, "b": 10.36, "c": 5.3}, "sites": [["Pd", "2a", 0, 0, 0.177], ["Pd", "4c", 0.0865, 0.2263, 0.4935], ["Pd", "4c", 0.1259, 0.6328, 0.8378], ["Pd", "4c", 0.1888, 0.4172, 0.1482], ["Se", "2a", 0, 0, 0.6717], ["Se", "2b", 0, 0.5, 0.4999], ["Se", "4c", 0.1746, 0.7803, 0.1843]], "relaxed_in": "r²SCAN", "starting_structure": "a calculated one from the Materials Project", "slab": {"atoms": 88, "thickness_A": 20.7, "surface_cell": {"a": 7.04, "b": 10.6, "gamma": 90.0}}}, "values": {"mean_surface_energy_J_per_m2": null, "work_function_eV": null}, "ground_state": {"method": "r²SCAN", "program": "dft", "energy_above_hull_meV_per_atom": 0, "magnetic_order": "none"}, "notes_on_the_results": {"notes": ["More than 3.5 Å below the face, neighbouring atoms move 2.2 Å against each other as the slab relaxes, so it may no longer be a piece of this crystal. So its figures are unreliable, and none is given as a value."], "on_the_method": {"known_error": "None applies, since it gives no value."}}, "run_times": {"this_property": ["The learned potential PET-OMat, first guess at the structure, which DFT may not use (22 atoms): 9 s on 4 vCPUs (AMD EPYC).", "The learned potential PET-OMat, screening and relaxations of candidate slabs, 4 runs (at most 112 atoms): from 79 s (1 face) to 5.2 min (13 faces) on 16 vCPUs, summing to 13 min.", "r²SCAN relaxation in a fixed cell, 4 runs (cell with vacuum): from 2.8 min (44 atoms, 28 k-points, 7 steps) to 7.5 min (88 atoms, 24 k-points, 6 steps) on 16 vCPUs (AMD EPYC), summing to 23 min.", "r²SCAN single point, 8 runs: from 91 s (22 atoms, 660 k-points) to 11 min (88 atoms, 48 k-points, cell with vacuum) on 16 vCPUs (AMD EPYC), summing to 29 min.", "Together these used 17 vCPU-hours.", "These runs were for 4 cuts of its faces together."]}}